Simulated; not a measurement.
{"formula": "Ni3PtAl4", "space_group": "P4/mmm", "property": "orbital make-up of the electronic states", "method": {"name": "r²SCAN, with Löwdin's projections of the states", "program": "our DFT code", "known_error": "In our tests on 61 crystals, our DFT code and VASP agreed within 0.05 eV on a centre and 1 point on a share nine times in ten, but another choice of orbitals often changes a share by 10 to 60% of itself, and typically moves a centre by 0.1 eV, or by 0.3 for an early metal's d and 0.7 for a metal's p."}, "notes": ["Our DFT code projects the states on free atoms' orbitals, made orthogonal by Löwdin's method, and our own script averages over energy, so counts and shares are approximate.", "A shell's centre is the mean energy of the middle 80% of its filled states, over all its element's atoms, and its marks are the means around their 10% and 90% points. Its count includes its share of the bonds, so a formally empty shell has one too.", "Energies are from the Fermi level, and states are counted down to −12 eV, or −17 for Al 3p. A shell may have gaps between its marks, so its centre is a mean and needn't be a level. Weight in a distant band can pull a mark far out, and the centre too.", "Densities of states are of both spins, and are converged to about 5%, except beside narrow peaks and in dips. Those at the Fermi level are averaged over about 0.1 eV, so beside a steep edge they take in its tail.", "The rest of the states lies in shells that aren't named, such as most elements' outer s, or in no orbital, as between the atoms. Most metals' empty p shells aren't projected on, so their neighbours' counts and shares take in part of that weight.", "These states are calculated without spin–orbit coupling, which would split Pt 5d."], "values": {"filled_shells": {"Ni 3d": {"electrons_per_atom": 9.0, "centre_eV": -2.4, "lower_mark_eV": -4.0, "upper_mark_eV": -1.1}, "Pt 5d": {"electrons_per_atom": 9.1, "centre_eV": -4.55, "lower_mark_eV": -7.0, "upper_mark_eV": -2.2}, "Al 3p": {"electrons_per_atom": 2.4, "centre_eV": -4.78, "lower_mark_eV": -8.8, "upper_mark_eV": -1.3}}, "states_at_the_fermi_level_per_eV_per_atom": 0.39, "mean_states_per_eV_per_atom_in_ranges_from_the_fermi_level": {"−1.5 to 0 eV": 0.46, "−0.3 to 0 eV": 0.46, "0 to 0.3 eV": 0.35, "0 to 1.5 eV": 0.25}, "shares_at_the_fermi_level_percent": {"Ni 3d": 42, "Al 3p": 31, "Pt 5d": 13, "the rest": 14}, "states_at_the_fermi_level_per_eV_per_atom_of_its_element": {"Ni 3d": 0.44, "Pt 5d": 0.4, "Al 3p": 0.24}}, "structure": {"cell": {"a": 2.899, "c": 11.819}, "sites": [["Ni", "1a", 0, 0, 0], ["Ni", "2g", 0, 0, 0.2391], ["Pt", "1b", 0, 0, 0.5], ["Al", "2h", 0.5, 0.5, 0.1198], ["Al", "2h", 0.5, 0.5, 0.3582]], "relaxed_in": "r²SCAN", "starting_structure": "a calculated one from the Materials Project"}, "ground_state": {"method": "r²SCAN", "program": "our DFT code", "energy_above_hull_meV_per_atom": 37, "magnetic_order": "none"}, "notes_on_the_results": {"notes": ["Within 1.5 eV of the Fermi level the density of states, per eV and atom and averaged over about 0.1 eV, is highest (0.80) at −0.70 eV. It stays above half of that from −0.93 to −0.03 eV. Within 1.5 eV of the Fermi level it is lowest (0.17) at +1.40 eV.", "The remaining notes are on the crystal's structure and ground state.", "Another structure of this formula, one from OQMD in space group R3, lies 9 meV per atom below the crystal."]}, "run_times": {"this_property": ["Our DFT code, r²SCAN single point with density of states (8 atoms, 432 k-points, 3,174-point k-mesh for the density of states): 14 s on 16 vCPUs (Intel Xeon)."]}}